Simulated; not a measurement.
{"formula": "MgB2", "space_group": "P6/mmm", "property": "shifts of the vibrations at Γ with pressure", "method": {"name": "harmonic modes at Γ, from force constants by perturbation theory in r²SCAN, in cells with 2% less and more volume, with the shape and atoms relaxed", "program": "The DFT code, with our own scripts for the modes and their slopes", "known_error": "In our only test on a metal, Sb, the slope was nearly twice the measured one, while in 14 insulators without moments, half of 62 measured slopes, all under 10 cm⁻¹ per GPa, were met within 0.4."}, "notes": ["A Grüneisen parameter is −d ln ν/d ln V, and a slope is that times the frequency over the bulk modulus, both at zero pressure and 0 K.", "In our tests, two codes' Grüneisen parameters differed by up to 0.15 for lines above 170 cm⁻¹, and mostly by up to 0.4 for those from 90 to 150, and none under 90 was compared.", "The k-points can move a metal's low modes far: in our tests a denser mesh raised one by half in one metal, and made a large imaginary one real in another."], "caution": "Some of these results are doubtful; see the notes after them.", "values": {"highest_mode_slope_cm-1_per_GPa": 3.0, "highest_mode_gruneisen_parameter": 0.64, "least_gruneisen_parameter_of_modes_from_50_cm-1": 0.64, "modes": [{"frequency_cm-1": 342, "symmetry": "E1u", "allowed_in": "infrared", "gruneisen_parameter": 1.78, "slope_cm-1_per_GPa": 4.1, "kinetic_energy_and_motion": "B 53%, Mg 47%"}, {"frequency_cm-1": 403, "symmetry": "A2u", "allowed_in": "infrared", "gruneisen_parameter": 2.13, "slope_cm-1_per_GPa": 5.8, "kinetic_energy_and_motion": "B 53%, Mg 47%"}, {"frequency_cm-1": 526, "symmetry": "E2g", "allowed_in": "Raman", "gruneisen_parameter": 2.82, "slope_cm-1_per_GPa": 9.9, "kinetic_energy_and_motion": "B 100%; stretches B–B"}, {"frequency_cm-1": 709, "symmetry": "B1g", "allowed_in": "neither Raman nor infrared", "gruneisen_parameter": 0.64, "slope_cm-1_per_GPa": 3.0, "kinetic_energy_and_motion": "B 100%"}], "bulk_modulus_GPa": 149, "percent_change_of_axes_for_1_percent_of_volume": {"a": 0.27, "c": 0.47}}, "measured": ["Measured: bulk modulus 151 GPa.", "Measured: bulk modulus 143.9 GPa (ceramic, resonant ultrasound spectroscopy)."], "structure": {"cell": {"a": 3.068, "c": 3.514}, "sites": [["Mg", "1a", 0, 0, 0], ["B", "2d", "1/3", "2/3", 0.5]], "relaxed_in": "r²SCAN", "starting_structure": "a measured one from the Crystallography Open Database"}, "ground_state": {"method": "r²SCAN", "program": "dft", "energy_above_hull_meV_per_atom": 0, "magnetic_order": "none"}, "notes_on_the_results": {"notes": ["In frozen waves, with the same functional and other k-points, the mode nearest to the one at 526 cm⁻¹ lies at 547, so that frequency is doubtful.", "If it's really a metal, free electrons largely hide the infrared lines.", "A separate calculation of its harmonic spectrum, by frozen waves, found no imaginary mode at its own wavevectors."]}, "run_times": {"this_property": ["r²SCAN relaxation in a fixed cell, 5 runs (3 atoms, 9,196 k-points, 1 step): 3 to 9 s each on 16 vCPUs, summing to 23 s.", "r²SCAN relaxation in a fixed cell, 2 runs (3 atoms, 9,196 k-points, 1 step): 10 to 15 s each on 4 vCPUs (Intel Xeon).", "r²SCAN DFPT Γ-point phonons with their ground state, 3 runs (3 atoms, 8,379 k-points): 23 to 37 s each on 16 vCPUs, summing to 97 s.", "Together these used 34 vCPU-minutes."]}}